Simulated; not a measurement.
{"formula": "MgIn2S4", "space_group": "Imma", "property": "the elastic constants, and the bulk, shear and Young's moduli", "method": {"name": "small strains, starting from the crystal as relaxed in r²SCAN+D4", "program": "our DFT code", "run_in": "r²SCAN+D4", "as_run": ["Our DFT code strained the relaxed crystal, in r²SCAN+D4."], "by_quantity": ["elastic constant C₁₁, elastic constant C₁₂, elastic constant C₁₃, elastic constant C₃₃, elastic constant C₄₄, elastic constant C₆₆: r²SCAN+D4; in the model cell's axes, which needn't be the real crystal's"], "in_general": "The cell is strained slightly along each independent direction, its atoms are relaxed, and the elastic constants are read from the stresses, in the ground state's own method and magnetic order. The moduli are Hill's means for a dense polycrystal at 0 K. They say how a perfect crystal gives at first, and nothing of when it yields or breaks. Our DFT code, VASP or ABINIT gives the forces and stresses, and our own scripts fit the constants to them. Outside our DFT code they also relax the atoms, and they correct VASP's stress for its cutoff.", "caveats": ["The real crystal is a cubic spinel that is mostly inverse, with Mg and In mixed on the octahedral sites. This is an ordered model of the wholly inverse one, in Imma, whose a and b axes lie at 45° to the cube's."]}, "notes": ["Our DFT code strained the relaxed crystal, in r²SCAN+D4."], "structure": {"cell": {"a": 7.638, "b": 7.551, "c": 10.695}, "sites": [["Mg", "4a", 0, 0, 0], ["In", "4c", 0.25, 0.25, 0.25], ["In", "4e", 0, 0.25, 0.6152], ["S", "8h", 0, 0.0118, 0.2416], ["S", "8i", 0.2281, 0.25, 0.0082]], "relaxed_in": "r²SCAN+D4", "starting_structure": "a guess, made by putting its elements into the structure of NiFe2O4 from the Materials Project"}, "values": {"bulk_modulus_in_GPa": 76, "shear_modulus_in_GPa": 29, "Young's_modulus_in_GPa": 78}, "notes_on_the_results": {"notes": ["Elastic constants in GPa (atoms relaxed under strains of about 1%, x along a and y in the plane of a and b): C₁₁ = 131, C₁₂ = 38.4, C₁₃ = 66.2, C₂₂ = 119, C₂₃ = 64.9, C₃₃ = 98.0, C₄₄ = 42.5, C₅₅ = 44.7, C₆₆ = 15.9.", "A polycrystal, by Hill's mean: bulk modulus 76.4 GPa, shear modulus 29.2 GPa, Young's modulus 77.7 GPa, Poisson's ratio 0.33.", "A scan of these strained cells with the program dftd4 found no sharp step in D4."]}, "run_times": {"this_calculation": ["Our DFT code, r²SCAN+D4 relaxation in a fixed cell for the elastic constants, 7 runs (14 atoms, 72 k-points): from 6 s (2 steps) to 23 s (4 steps) on 16 vCPUs, summing to 85 s.", "dftd4, D4 dispersion coefficients under strain (14 atoms): 1 s on 4 vCPUs (Intel Xeon).", "Together these used 23 vCPU-minutes."]}}